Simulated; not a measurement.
{"title": "CCl₄ breaking its C–Cl bond, on bare Cu(110)", "sort": "an etchant's dissociation", "process": "chemical etching, by neutral molecules or atoms in a vacuum, with no ions, light or solvent", "equation": "the surface + CCl₄(g) → CCl₂ (on 2 Cu) + 2 Cl (each on 2 Cu), where the CCl₂ is held only through its Cl, with no bond from its C to the surface", "notation": "A star marks an atom that is bound to the rest of the solid, a dot a dangling bond, and (g) one molecule or atom in the gas.", "surface": "bare Cu(110).", "molecules": ["CCl₄, carbon tetrachloride"], "series": [{"series": "A molecule breaks one of its bonds on a bare surface (the surface: bare Cu(110))", "what_changes": "the etchant", "here": "CCl₄"}, {"series": "A molecule breaks one of its bonds on a bare surface (the etchant: CCl₄)", "what_changes": "the surface and its site", "here": "bare Cu(110)"}], "method": {"slab": "The slab was cut from the bulk crystal, with 6 atomic layers. The lowest 2 are held at the bulk's places. For this record DFT relaxed all but the 24 held atoms of the slab's 72 (Cu₇₂), in a periodic cell of 10.07 by 10.68 Å at 90° (1.08 nm²) that is 25 Å high.", "dft": "Plane-wave PAW DFT, with a cutoff of 510 eV (around which the plane waves fade out), a 4×4 mesh of k-points shifted from Γ by 0.5 and 0.5 of a step, Gaussian smearing of 0.2 eV and a dipole correction. Each gas is one molecule in a box, at the same cutoff. Structures were converged on r²SCAN+rVV10's own forces, to 0.03 eV/Å unless a doubt says otherwise, by our optimiser, in which a learned potential only chooses the next point. Each energy is then a single point with a search for lower electronic states, magnetic ones included. The values in rev-vdW-DF2 and RPBE are such single points on r²SCAN+rVV10's structures, and not those methods' own minima or saddles. RPBE has no dispersion term, so can put a state that dispersion binds, as it does a large adsorbed molecule, far too high.", "search": "Paths were searched with the potential PET-MAD (PET-MAD-S 1.6, learned from r²SCAN without spin), with D3(BJ) added. From 8 choices of reacting atoms it relaxed 80 poses with the bonds half made, tried to climb from 16 of them to saddles, and drove the bonds from 10 other starts, and found 9 paths, repeats included. The choices were of these sorts: with only Cl drawn to Cu; with Cl drawn to Cu and C to Cu. One of the lowest paths was then tried in DFT. A lower path, or another reaction altogether, may exist. Any barrier between the gas and the path's start wasn't searched for in DFT. Beside those counts, a second search from 32 new starts, with another learned potential, offered DFT two further paths. The lowest product was sought from poses of the whole gas, and then by 586 relaxations in another learned potential, with the fragments set down at random sites or as in like cases' products. DFT relaxed 4 of the forms that those searches gave. The times that are listed leave out those searches' runs on the potentials.", "zero_point_terms": "They are harmonic, from the vibrations of 6 atoms at and around the reacting bonds, with all the others held."}, "known_errors": ["This sort of step hasn't been checked against measurements. Where 17 saddles from the same search were set against experiments, mostly for small molecules on silicon and metals, r²SCAN+rVV10's energy from the gas was off by 0.38 eV on average (70% of their mean size), and too low in 16. In a related check of 14 measured bonds of H, O, Cl and I atoms to metals, r²SCAN+rVV10 overbound by a mean 12% (28% in the four with a halogen), where RPBE erred by 5%.", "In a random 44 steps with a whole barrier, a harder search from another seed moved that by a mean 0.04 eV (3%), and lowered no highest saddle by over 0.05 eV, but in two it found only a barrier 0.3 or 0.5 eV (5 or 48%) higher. Of eight with a partial or stray path, it lowered one by 1.05 eV (75% of those barriers' mean). Of 11 with no barrier, it gave a saddle in one. ", "Energies are electronic ones, extrapolated to no smearing, with no zero-point, thermal or entropy terms and no spin–orbit coupling. They hold for this slab and coverage, and the slab's size wasn't varied for this case."], "doubts": ["Some of these results are doubtful; see the notes after them."], "reacting_bonds": {"mechanism_searched": "One C–Cl bond parts. The halves were drawn towards open atoms of the surface, but are free to end anywhere, or to part further.", "site_and_mechanism": "with only Cl drawn to Cu", "bonds_to_break": ["Cl74–C73"], "pairs_that_the_search_drew_together": ["Cu61–Cl74"]}, "outcome": "No barrier was found along this path. DFT followed it downhill to the reacted state. It starts 0.21 eV below the reactants apart, with the gas's nearest atom 3.6 Å from one of the surface's. The lowest product found with no other bond of the gas parted is CCl₃ (on 3 Cu) + Cl (on 2 Cu).", "values": [{"quantity": "barrier from the path's start to its end", "definition": "No saddle was found, in r²SCAN+rVV10. The other methods didn't test that.", "eV": {"r²SCAN+rVV10": 0.0}}, {"quantity": "reaction energy", "definition": "The energy of the path's end less that of the reactants apart. It's negative where the step releases energy. The product is the minimum in which this path ends, and may not be the lowest.", "eV": {"r²SCAN+rVV10": -2.96, "rev-vdW-DF2": -2.07, "RPBE": -0.83}, "agreement": "The slab's 2 methods with dispersion agree on the sign, and span 0.89 eV, or 30% of r²SCAN+rVV10's value. RPBE, without dispersion, has the same sign as r²SCAN+rVV10.", "zero_point_term_to_add_eV": {"r²SCAN+rVV10": -0.06}}, {"quantity": "reaction energy to the lowest product found", "definition": "The energy of the same bond's splitting, to the lowest product of a separate search over sites and conformers, which a learned potential proposed and DFT relaxed. No path to that product was calculated. This case's series take this value. In it C73 is bonded to Cl76, Cl75, Cl77 and Cu62; Cl74 is bonded to Cu61 and Cu64.", "eV": {"r²SCAN+rVV10": -3.47, "rev-vdW-DF2": -2.72, "RPBE": -1.49}, "agreement": "The slab's 2 methods with dispersion agree on the sign, and span 0.75 eV, or 22% of r²SCAN+rVV10's value. RPBE, without dispersion, has the same sign as r²SCAN+rVV10."}], "states": {"about": "All of these are r²SCAN+rVV10's, unless a key names another method. An atom's number is its place in the cell, and a bonded neighbour is any atom within about 1.3 times the sum of the covalent radii, which at a saddle can be a mere contact. Energies count from the surface before the step, with any arriving gas far away. Atoms' moments are Hirshfeld's. Where a molecule has no bound empty level, its LUMO is a state of its box. A d band's centre is taken from 10 eV below the Fermi level to 5 eV above. The dipole is the whole cell's, and is positive where its positive end is on top.", "in_order": [{"state": "the surface before the step", "is": "a minimum", "bonded_neighbours_Å": {"Cu61": "Cu41 2.45, Cu49 2.46, Cu50 2.46, Cu52 2.46, Cu53 2.46, Cu70 2.52, Cu64 2.52"}, "bader_charges_e": {"Cu61": -0.01}, "work_function_eV": 4.54, "d_band_centres_from_the_fermi_level_eV": {"Cu61": -2.46}, "dipole_e_Å": -0.02}, {"state": "the arriving gas", "is": "a molecule of CCl₄", "lengths_Å": {"Cl74–C73": 1.77}, "bonded_neighbours_Å": {"C73": "Cl75 1.77, Cl76 1.77, Cl74 1.77, Cl77 1.77", "Cl74": "C73 1.77"}, "bader_charges_e": {"C73": 0.54, "Cl74": -0.13}, "homo_lumo_gap_eV": {"r²SCAN+rVV10": 5.31}}, {"state": "the path's start", "is": "no minimum, but the point from which DFT's free relaxation began, as the potential's search placed it", "energy_eV": -0.21, "lengths_Å": {"Cl74–C73": 1.78, "Cu61–Cl74": 3.62}}, {"state": "the path's end", "is": "a minimum", "energy_eV": -2.96, "lengths_Å": {"Cl74–C73": 4.32, "Cu61–Cl74": 2.24}, "bonded_neighbours_Å": {"Cu61": "Cl74 2.24, Cu50 2.48, Cu49 2.49, Cu41 2.49, Cu70 2.51, Cu53 2.53, Cu52 2.54, Cu64 2.56", "C73": "Cl77 1.76, Cl76 1.76", "Cl74": "Cu61 2.24, Cu64 2.24"}, "bader_charges_e": {"Cu61": 0.21, "C73": 0.21, "Cl74": -0.55, "sum over the atoms from the gas": -1.34}, "moments_muB": {"cell": 0.43, "Cu61": 0.0, "C73": 0.31, "Cl74": 0.0}, "work_function_eV": 5.28, "dipole_e_Å": -0.53, "other_bonds_since_the_reactants": "Cu62–Cl76, Cu63–Cl75, Cu64–Cl74, Cu65–Cl77 and Cu66–Cl75 formed, and C73–Cl75 parted"}]}, "structures": {"about": "Positions in Å of the reacting groups and the atoms that hold them, with the vacuum along +z. The minima and saddles are r²SCAN+rVV10's. The slab is periodic in its plane, so two bonded atoms may be printed a cell apart.", "the path's start": "Cu41 7.55 0.00 9.77; Cu49 6.29 -1.78 11.09; Cu50 6.29 1.78 11.09; Cu52 8.81 -1.78 11.09; Cu53 8.81 1.78 11.09; Cu61 7.55 0.00 12.23; Cu62 7.55 3.55 12.23; Cu63 7.55 -3.56 12.22; Cu64 10.07 0.00 12.23; Cu65 10.07 3.56 12.23; Cu66 10.07 -3.56 12.22; Cu70 5.04 0.00 12.23; C73 7.58 1.26 17.42; Cl74 7.77 0.50 15.81; Cl75 7.67 -10.66 18.68; Cl76 6.01 2.07 17.49; Cl77 8.87 2.45 17.66", "the path's end": "Cu41 7.55 -0.01 9.79; Cu49 6.30 -1.78 11.07; Cu50 6.29 1.77 11.04; Cu52 8.81 -1.78 11.02; Cu53 8.81 1.79 11.02; Cu61 7.53 0.01 12.29; Cu62 7.53 3.56 12.22; Cu63 7.53 -3.56 12.28; Cu64 10.09 0.01 12.29; Cu65 10.09 3.56 12.22; Cu66 10.09 -3.57 12.28; Cu70 5.02 0.00 12.19; C73 8.81 4.30 15.40; Cl74 8.81 0.18 14.11; Cl75 8.81 -3.62 14.12; Cl76 7.38 3.86 14.48; Cl77 10.24 3.86 14.48"}, "notes_on_the_results": {"doubts": ["By the path's end, C73–Cl75 parted too. The search didn't ask for that, and the energies include it.", "The single point of the path's end has a force of 0.26 eV/Å, where the run that made its structure had 0.01. That run had no spin, and the single point has moments."]}, "run_times": ["search for the step's paths with the learned potential PET-MAD and D3(BJ) (77 atoms): 837 s on 16 vCPUs (AMD EPYC).", "starts for a second search with the learned potential PET-MAD and D3(BJ) (77 atoms): 297 s on 8 vCPUs (Intel Xeon).", "searches for saddles and their ends with a learned potential, and not DFT (77 atoms): 39 s on one shared H100.", "single points on a second search's paths with the learned potential PET-MAD and D3(BJ) (77 atoms): 42 s on 4 vCPUs (AMD EPYC).", "r²SCAN+rVV10 relaxation, with the learned potential PET-MAD choosing the steps (72 atoms): 274 s on 16 vCPUs (Intel Xeon Platinum 8488C).", "r²SCAN+rVV10 single point, with a search for lower electronic states (72 atoms): 1,668 s on 16 vCPUs (AMD EPYC 9755).", "r²SCAN+rVV10 relaxation of a molecule in the DFT code, with the learned potential PET-MAD choosing the steps (5 atoms): 13 s on 8 vCPUs (AMD EPYC).", "r²SCAN+rVV10 single point of a molecule in the DFT code, with a search for lower electronic states (5 atoms): 16 s on 8 vCPUs (AMD EPYC).", "r²SCAN+rVV10 search for saddles and their ends in the DFT code, with the learned potential PET-MAD choosing the steps (77 atoms): 1,591 s on 32 vCPUs (Intel Xeon).", "r²SCAN+rVV10 single point, with a search for lower electronic states, 6 runs (77 atoms): 613 to 938 s each on 32 vCPUs (AMD EPYC 9755, Intel Xeon).", "r²SCAN+rVV10 relaxation, with the learned potential PET-MAD choosing the steps, 4 runs (77 atoms): 156 to 984 s each on 32 vCPUs (AMD EPYC, AMD EPYC 9755).", "rev-vdW-DF2 single point, with a search for lower electronic states, 2 runs (77 atoms): 423 to 622 s each on 32 vCPUs (AMD EPYC 9755, Intel Xeon).", "RPBE single point, with a search for lower electronic states, 2 runs (77 atoms): 388 to 500 s each on 32 vCPUs (AMD EPYC 9755, Intel Xeon).", "rev-vdW-DF2 single point of a molecule in the DFT code, with a search for lower electronic states (5 atoms): 15 s on 8 vCPUs (AMD EPYC).", "RPBE single point of a molecule in the DFT code, with a search for lower electronic states (5 atoms): 16 s on 8 vCPUs (Intel Xeon).", "rev-vdW-DF2 single point, with a search for lower electronic states (72 atoms): 366 s on 16 vCPUs (AMD EPYC).", "RPBE single point, with a search for lower electronic states (72 atoms): 359 s on 16 vCPUs (AMD EPYC).", "r²SCAN+rVV10 force constants by finite differences in the DFT code (77 atoms): 1,556 s on 32 vCPUs (AMD EPYC 9755).", "r²SCAN+rVV10 force constants by finite differences in the DFT code (5 atoms): 65 s on 8 vCPUs (AMD EPYC).", "r²SCAN+rVV10 force constants by finite differences in the DFT code (72 atoms): 451 s on 16 vCPUs (Intel Xeon)."]}